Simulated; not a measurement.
{"formula": "YTi2Ir3", "space_group": "P4/mmm", "property": "electric field gradients and quadrupole couplings", "method": {"name": "r²SCAN", "program": "dft", "known_error": "These runs use's own PAW data, which differ from the ground state's."}, "notes": ["The gradients are for atoms at rest. Vzz is the tensor's principal value of largest size. A coupling is the size of eQVzz/h, for the isotope's tabulated quadrupole moment Q (Stone, IAEA, INDC(NDS)-0833, 2021). A site's number counts its element's sites in the structure's order.", "Spin–orbit coupling is left out, which can move the gradients at and beside Ir. In our tests it moved some heavy elements' by next to nothing, and Bi's in Bi₂Se₃ by over half."], "caution": "Some of these results are doubtful; see the notes after them.", "structure": {"cell": {"a": 3.061, "c": 10.565}, "sites": [["Y", "1a", 0, 0, 0], ["Ti", "2g", 0, 0, 0.3429], ["Ir", "1d", 0.5, 0.5, 0.5], ["Ir", "2h", 0.5, 0.5, 0.2085]], "relaxed_in": "r²SCAN", "starting_structure": "a calculated one from the Alexandria database"}, "values": {"sites": {"Y": {"Vzz_1e21_V_per_m2": -12.7, "asymmetry": 0.0}, "Ti": {"Vzz_1e21_V_per_m2": 1.7, "asymmetry": 0.0, "isotope": "49Ti", "quadrupole_coupling_size_MHz": 10.2, "highest_NQR_line_MHz": 2.18}, "Ir1": {"Vzz_1e21_V_per_m2": -16.3, "asymmetry": 0.0, "Vzz_axis": "along c", "isotope": "191Ir", "quadrupole_coupling_size_MHz": 322, "highest_NQR_line_MHz": 161}, "Ir2": {"Vzz_1e21_V_per_m2": -16.4, "asymmetry": 0.0, "Vzz_axis": "along c", "isotope": "191Ir", "quadrupole_coupling_size_MHz": 323, "highest_NQR_line_MHz": 162}}}, "ground_state": {"method": "r²SCAN", "program": "dft", "energy_above_hull_meV_per_atom": 33, "magnetic_order": "none"}, "notes_on_the_results": {"notes": ["By Löwdin's projections in the DFT code, Ir1's d orbitals hold 8.00 electrons, and dxy + dx²−y² − (dxz + dyz)/2 − dz² is −0.04, with z along the axis of Vzz; Ir2's d orbitals hold 7.99 electrons, and dxy + dx²−y² − (dxz + dyz)/2 − dz² is −0.15, with z along the axis of Vzz. These counts move charge from anions to cations, so they compare only between sites with like neighbours, and to about 0.03 electron. A positive imbalance makes Vzz more positive, but uneven p orbitals, which aren't counted, often outweigh it.", "The gradient at Ir1 and Ir2 is less sure than the known error says.", "At Y and Ti, a coarser mesh of k-points may change the gradient by up to a quarter, or by 0.04 × 10²¹ V/m² where it is small."]}, "run_times": {"this_property": ["r²SCAN single point with electric field gradients (6 atoms, 3,920 k-points): 1.9 min on 4 vCPUs (Intel Xeon).", "r²SCAN single point with electric field gradients on a coarser k-mesh as a check (6 atoms, 1,800 k-points): 49 s on 4 vCPUs (Intel Xeon).", "r²SCAN single point (6 atoms, 864 k-points): 16 s on 4 vCPUs (AMD EPYC).", "Together these used 12 vCPU-minutes."]}}